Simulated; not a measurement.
{"formula": "PdAuIn", "space_group": "I4mm", "property": "band gap", "method": {"name": "HSE06, without phonons or spin–orbit coupling", "program": "dft", "known_error": "In our tests HSE06 closed several narrow gaps, of up to 0.3 eV, and an optical one of 0.75 eV. A zero can also be false where the real crystal has a lower symmetry."}, "values": {"band_gap_eV": 0.0, "band_gap_with_spin_orbit_eV": null}, "structure": {"cell": {"a": 3.452, "c": 8.884}, "sites": [["Pd", "2a", 0, 0, 0], ["Au", "2a", 0, 0, 0.3272], ["In", "2a", 0, 0, 0.6553]], "relaxed_in": "r²SCAN", "starting_structure": "a calculated one from the Alexandria database"}, "ground_state": {"method": "r²SCAN", "program": "dft", "energy_above_hull_meV_per_atom": 55, "band_gap_eV": 0.0, "band_gap_with_spin_orbit_eV": 0.0, "magnetic_order": "none"}, "notes_on_the_results": {"notes": ["HSE06 with spin–orbit coupling wasn't run, since so plain a metal would have no gap with it either."]}, "run_times": {"this_property": ["HSE06 single point with band energies (3 atoms, 256 k-points, bands at 6 k-points): 13 s on 16 vCPUs (AMD EPYC)."]}}